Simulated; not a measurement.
{"title": "the dangling bond of (*Si)₂(*SiCl)Si• taking F from FNO, on Si(100)-(2×1), with one Cl on each dimer atom", "sort": "a dangling bond's halogenation", "process": "chemical etching, by neutral molecules or atoms in a vacuum, with no ions, light or solvent", "equation": "(*Si)₂(*SiCl)Si• + FNO(g) → (*Si)₂(*SiCl)SiF + NO(g)", "notation": "A star marks an atom that is bound to the rest of the solid, a dot a dangling bond, and (g) one molecule or atom in the gas.", "surface": "Si(100)-(2×1), with one Cl on each dimer atom. On the reacting Si atom, Cl was taken off, which leaves a dangling bond.", "molecules": ["FNO, nitrosyl fluoride"], "series": [{"series": "A dangling bond takes a halogen from a molecule (the surface: Si(100)-(2×1), with one Cl on each dimer atom; the site: 1; the atom's end groups: none; the atom's bonds to the solid: 3)", "what_changes": "the etchant", "here": "FNO"}, {"series": "A dangling bond takes a halogen from a molecule (the etchant: FNO; the atom's end groups: none; the atom's bonds to the solid: 3)", "what_changes": "the surface and its site", "here": "Si(100)-(2×1), with one Cl on each dimer atom; site 1; (*Si)₂(*SiCl)Si"}], "method": {"slab": "The slab was cut from the bulk crystal, with 7 atomic layers and an H-capped back. The lowest 2 layers and their H are held. For this record DFT relaxed all but the 32 held atoms of the slab's 79 (Si₅₆H₁₆Cl₇), in a periodic cell of 10.87 by 10.87 Å at 90° (1.18 nm²) that is 27.5 Å high. The cell's sides and the held atoms' places were set beforehand, with our DFT code, another plane-wave PAW code.", "dft": "Plane-wave PAW DFT in VASP 6.6.1, with a cutoff of 500 eV, a 2×2 mesh of k-points shifted from Γ by 0.5 and 0.5 of a step, Gaussian smearing of 0.01 eV and a dipole correction. Each gas is one molecule in a box, at the same cutoff. The PAW datasets are VASP's Cl_h, F_GW_new, H_GW, N_GW_new, O_GW_new and Si, whose projectors are applied in real space on slabs. Structures were converged on r²SCAN+rVV10's own forces, to 0.03 eV/Å unless a doubt says otherwise, by our optimiser, in which a learned potential only chooses the next point. Each energy is then a single point from a fresh start, with its total moment held at a whole number. Where a closed shell on a slab had orbitals that polarise easily, or a narrow gap, a start with opposed moments was tried too, and a triplet if that won, if the gap was narrow or, in r²SCAN+rVV10, if one atom had filled and empty levels close together. A molecule with a small gap was tried at other total moments. Other methods began from r²SCAN+rVV10's moments, and on a slab kept an open shell's total. The lowest state is given, and that search can miss a lower one. The values in HSE06-D3(BJ), rev-vdW-DF2 and RPBE are such single points on r²SCAN+rVV10's structures, and not those methods' own minima or saddles. RPBE has no dispersion term, so can put a state that dispersion binds, as it does a large adsorbed molecule, far too high. Short launches in RPBE start each run, seed its spins, and print the charges of r²SCAN+rVV10's orbitals, which they then hold still. Their energies and forces, of which VASP can warn, aren't used. HSE06's exact exchange is on VASP's coarser grid (PRECFOCK = Fast), which by an estimate puts about 1% of such cases off by 0.02 to 0.05 eV, or over 10% of a small value.", "search": "Paths were searched with the potential PET-MAD (PET-MAD-S 1.6, learned from r²SCAN without spin), with D3(BJ) added. From 1 choice of reacting atoms it relaxed 80 poses with the bonds half made, tried to climb from 16 of them to saddles, and drove the bonds from 10 other starts, and found 10 paths, repeats included. One of the lowest paths was then tried in DFT. A lower path, or another reaction altogether, may exist. Any barrier between the gas and the path's start wasn't searched for in DFT. Beside those counts, a second search from 35 new starts, with another learned potential, offered DFT no further path. The lowest product was also sought by a second search, from new starts.", "clusters": "A value “on a cluster” is the slab's in HSE06-D3(BJ), plus the named method's less HSE06-D3(BJ)'s on H9FNOSi4, which is cut from each structure around the reacting atoms, with H on its 9 cut bonds. A gas is its own cluster. Those runs are PySCF's, all-electron and scalar-relativistic (X2C), with density fitting and no counterpoise correction. The functionals are in x2c-TZVPPall with added diffuse functions, and the VV10 and rVV10 terms are evaluated on densities that were converged without them. CCSD(T) is on restricted Hartree–Fock orbitals in x2c-TZVPPall, with a frozen core, and without the empty natural orbitals that MP2 and HSE06 hardly fill. MP2 adds those orbitals and the step to x2c-QZVPPall with diffuse functions, without extrapolating. Whatever the cluster leaves out, such as most of a molecule's binding by dispersion, stays the hybrid's. As a test of the cut, the change from r²SCAN+rVV10 to HSE06-D3(BJ) in the reaction energy differs by 0.09 eV between cluster and slab, or 3% of that value. In six steps of deposition, ωB97M-V's values on a cluster lay a mean 0.07 eV (6%) from its values on the whole slab in our DFT code, mostly binding more, and 0.19 eV (25%) for one adsorption.", "zero_point_terms": "They are harmonic, from the vibrations of 7 atoms at and around the reacting bonds, with all the others held. DFT's are from central differences of 0.03 Å, which soften the turning of an X–H, so that a free H₂'s or HF's reads up to about 200i cm⁻¹. "}, "known_errors": ["For five abstractions of H from silanes and germane by H or Br atoms in the gas, whose measured activation energies are 0.03 to 0.22 eV, r²SCAN+rVV10 and HSE06-D3(BJ) gave no barrier, and CCSD(T) on r²SCAN+rVV10's paths was 67% too low, so all missed our mark. These checks, and any counts of repeated searches, are from calculations in our DFT code, another code. The quickest 26 of 28 steps that were searched afresh in both codes had the same sort of outcome, though in one a search found only a part of the path. Their r²SCAN+rVV10 barriers and other energies differed by a mean 0.018 eV (under 2%), and by at most 0.05 eV but for two reaction energies (0.13 and 0.28 eV), whose searches probably found different products. The other 2 weren't compared.", "In a random 44 steps with a whole barrier, a harder search from another seed moved that by a mean 0.04 eV (3%), and lowered no highest saddle by over 0.05 eV, but in two it found only a barrier 0.3 or 0.5 eV (5 or 48%) higher. Of eight with a partial or stray path, it lowered one by 1.05 eV (75% of those barriers' mean). Of 11 with no barrier, it gave a saddle in one. ", "Energies are electronic ones, extrapolated to no smearing, with no zero-point, thermal or entropy terms and no spin–orbit coupling. They hold for this slab and coverage, and the slab's size wasn't varied for this case."], "doubts": ["Semilocal DFT spreads an unpaired electron too widely, which usually lowers a radical's barriers, and can remove them."], "reacting_bonds": {"mechanism_searched": "The reacting Si atom takes F from the molecule, whose rest leaves as a radical.", "site_and_mechanism": "directly", "bonds_to_form": ["Si49–F80"], "bonds_to_break": ["F80–N81"]}, "outcome": "No barrier was found along this path. DFT followed it downhill to the reacted state. It starts 0.16 eV below the reactants apart, with the gas's nearest atom 3.5 Å from one of the surface's. The step's largest rise is from the path's end to the products apart.", "values": [{"quantity": "barrier from the path's start to its end", "definition": "No saddle was found, in r²SCAN+rVV10. The other methods didn't test that.", "eV": {"r²SCAN+rVV10": 0.0}}, {"quantity": "largest rise", "definition": "Each method's own largest rise from one state to a later one, between the reactants and the products, among the states that it calculated. In r²SCAN+rVV10 it's from the path's end to the products apart.", "eV": {"r²SCAN+rVV10": 0.11, "CCSD(T) on a cluster": 0.07, "HSE06-D3(BJ)": 0.08, "rev-vdW-DF2": 0.11, "RPBE": 0.0, "ωB97M-V on a cluster": 0.07}, "agreement": "The slab's 3 methods with dispersion span 0.03 eV, or 27% of r²SCAN+rVV10's value.", "zero_point_term_to_add_eV": {"r²SCAN+rVV10": -0.01}}, {"quantity": "reaction energy", "definition": "The energy of the products apart less that of the reactants apart. It's negative where the step releases energy. The surface after was relaxed from this path's end, and may not be in its lowest form.", "eV": {"r²SCAN+rVV10": -2.83, "CCSD(T) on a cluster": -3.2, "HSE06-D3(BJ)": -2.92, "rev-vdW-DF2": -2.53, "RPBE": -2.45, "ωB97M-V on a cluster": -3.17}, "agreement": "The slab's 3 methods with dispersion agree on the sign, and span 0.39 eV, or 14% of r²SCAN+rVV10's value. RPBE, without dispersion, has the same sign as r²SCAN+rVV10.", "zero_point_term_to_add_eV": {"r²SCAN+rVV10": 0.0}}, {"quantity": "reaction energy before anything leaves", "definition": "The energy of the path's end less that of the reactants apart.", "eV": {"r²SCAN+rVV10": -2.94, "CCSD(T) on a cluster": -3.27, "HSE06-D3(BJ)": -3.0, "rev-vdW-DF2": -2.64, "RPBE": -2.39, "ωB97M-V on a cluster": -3.24}, "agreement": "The slab's 3 methods with dispersion agree on the sign, and span 0.36 eV, or 12% of r²SCAN+rVV10's value. RPBE, without dispersion, has the same sign as r²SCAN+rVV10.", "zero_point_term_to_add_eV": {"r²SCAN+rVV10": 0.01}}, {"quantity": "desorption energy of what leaves", "definition": "The energy of the products apart less that of the path's end. It includes the surface's relaxation afterwards, and no barrier to it was searched for.", "eV": {"r²SCAN+rVV10": 0.11, "CCSD(T) on a cluster": 0.07, "HSE06-D3(BJ)": 0.08, "rev-vdW-DF2": 0.11, "RPBE": -0.06, "ωB97M-V on a cluster": 0.07}, "agreement": "The slab's 3 methods with dispersion agree on the sign, and span 0.03 eV, or 27% of r²SCAN+rVV10's value. RPBE, without dispersion, has the opposite sign to r²SCAN+rVV10.", "zero_point_term_to_add_eV": {"r²SCAN+rVV10": -0.01}}], "notes": ["A separate search over sites and conformers found no product of this equation alone that lies more than 0.05 eV below this path's.", "HSE06-D3(BJ)'s values, and any that build on them, are less sure for the path's end, where r²SCAN+rVV10's gap is under 0.3 eV, since exact exchange on so few k-points can open a false gap."], "states": {"about": "All of these are r²SCAN+rVV10's, unless a key names another method. An atom's number is its place in the cell, and a bonded neighbour is any atom within about 1.3 times the sum of the covalent radii, which at a saddle can be a mere contact. Energies count from the surface before the step, with any arriving gas far away. Stiff vibrations are the harmonic ones above 1300 cm⁻¹, of the atoms around the reacting bonds alone. An atom's moment is that within its Voronoi cell. A slab's gap and edges are those of the whole thin slab at its k-points, surface states and underside included, so they aren't the material's own. Those points omit Γ, so they can overstate even the slab's gap, and serve only to compare states. Where a molecule has no bound empty level, its LUMO is a state of its box. The dipole is the whole cell's, and is positive where its positive end is on top. Bader's charges are left out where their basins were doubtful, and on a slab with covalent bonds between like atoms, where their signs can mislead. Hirshfeld's are on another scale, and are usually several times smaller. ", "in_order": [{"state": "the surface before the step", "is": "a minimum", "bonded_neighbours_Å": {"Si49": "Si48 2.34, Si41 2.34, Si52 2.40"}, "hirshfeld_charges_e": {"Si49": 0.04}, "moments_muB": {"cell": 1.0, "Si49": 0.67}, "gap_eV": {"r²SCAN+rVV10": 1.12, "HSE06-D3(BJ)": 1.48}, "band_edges_from_the_vacuum_eV": {"r²SCAN+rVV10": {"highest_filled": -6.07, "lowest_empty": -4.94}, "HSE06-D3(BJ)": {"highest_filled": -6.32, "lowest_empty": -4.84}}, "dipole_e_Å": -0.61}, {"state": "the arriving gas", "is": "a molecule of NOF", "lengths_Å": {"F80–N81": 1.54}, "stiff_vibrations_per_cm": [1976], "bonded_neighbours_Å": {"F80": "N81 1.54", "N81": "O82 1.13, F80 1.54"}, "hirshfeld_charges_e": {"F80": -0.21, "N81": 0.19}, "homo_lumo_gap_eV": {"r²SCAN+rVV10": 4.02, "HSE06-D3(BJ)": 5.59}}, {"state": "the path's start", "is": "no minimum, but the point from which DFT's free relaxation began, as the potential's search placed it", "energy_eV": -0.16, "lengths_Å": {"Si49–F80": 3.47, "F80–N81": 1.55}}, {"state": "the path's end", "is": "a minimum", "energy_eV": -2.94, "lengths_Å": {"Si49–F80": 1.61, "F80–N81": 2.91}, "stiff_vibrations_per_cm": [1939], "bonded_neighbours_Å": {"Si49": "F80 1.61, Si41 2.35, Si48 2.35, Si52 2.42", "F80": "Si49 1.61", "N81": "O82 1.15"}, "hirshfeld_charges_e": {"Si49": 0.18, "F80": -0.19, "N81": 0.02}, "moments_muB": {"cell": 1.0, "N81": 0.66, "O82": 0.33}, "gap_eV": {"r²SCAN+rVV10": 0.14, "HSE06-D3(BJ)": 1.17}, "dipole_e_Å": -0.66}, {"state": "the surface after the step", "is": "a minimum", "lengths_Å": {"Si49–F80": 1.6}, "bonded_neighbours_Å": {"Si49": "F80 1.60, Si41 2.35, Si48 2.35, Si52 2.42", "F80": "Si49 1.60"}, "hirshfeld_charges_e": {"Si49": 0.18, "F80": -0.19}, "gap_eV": {"r²SCAN+rVV10": 1.5, "HSE06-D3(BJ)": 1.95}, "band_edges_from_the_vacuum_eV": {"r²SCAN+rVV10": {"highest_filled": -6.27, "lowest_empty": -4.77}, "HSE06-D3(BJ)": {"highest_filled": -6.61, "lowest_empty": -4.66}}, "dipole_e_Å": -0.68}, {"state": "the leaving gas", "is": "a molecule of NO", "stiff_vibrations_per_cm": [1985], "bonded_neighbours_Å": {"N81": "O82 1.15"}, "hirshfeld_charges_e": {"N81": 0.02}, "moments_muB": {"molecule": 1.0, "N81": 0.67, "O82": 0.33}, "homo_lumo_gap_eV": {"r²SCAN+rVV10": 0.99, "HSE06-D3(BJ)": 2.81}}]}, "structures": {"about": "Positions in Å of the reacting groups and the atoms that hold them, with the vacuum along +z. The minima and saddles are r²SCAN+rVV10's. The slab is periodic in its plane, so two bonded atoms may be printed a cell apart.", "the path's start": "Si41 4.14 6.73 13.72; Si48 1.43 4.02 13.72; Si49 3.22 4.94 14.93; Si52 4.92 3.24 14.94; F80 2.77 5.01 18.37; N81 2.98 3.79 19.31; O82 3.28 4.14 20.34", "the path's end": "Si41 4.14 6.73 13.71; Si48 1.42 4.01 13.72; Si49 3.23 4.93 14.92; Si52 4.94 3.22 14.93; F80 2.84 5.34 16.43; N81 2.77 3.83 18.92; O82 3.66 4.47 19.30"}, "run_times": ["search for the step's paths with the learned potential PET-MAD and D3(BJ) (82 atoms): 854 s on 16 vCPUs (AMD EPYC).", "starts for a second search with the learned potential PET-MAD and D3(BJ) (82 atoms): 252 s on 8 vCPUs (AMD EPYC).", "searches for saddles and their ends with a learned potential, and not DFT (82 atoms): 19 s on one shared H100.", "search for the lowest product with the learned potential PET-MAD and D3(BJ) (82 atoms): 160 s on 16 vCPUs (AMD EPYC).", "first guesses at the step's saddles with the learned potential PET-MAD and D3(BJ) (82 atoms): 289 s on 16 vCPUs (AMD EPYC).", "relaxations with a learned potential, and not DFT (80 atoms): 9 s on one shared H100.", "checks of the proposed structures with the learned potential PET-MAD and D3(BJ) (82 atoms): 28 s on 8 vCPUs (AMD EPYC).", "single points of a molecule or a capped cluster in HSE06-D3(BJ), ωB97M-V, r²SCAN+rVV10, in a triple-zeta basis, in PySCF, 5 runs (2 to 16 atoms): 19 to 357 s each on 8 vCPUs (AMD EPYC).", "CCSD(T) of a molecule or a capped cluster in a triple-zeta basis, with MP2 in a quadruple-zeta one, in PySCF, 2 runs (13 to 16 atoms): 127 to 1,207 s each on 16 vCPUs (AMD EPYC, Intel Xeon).", "CCSD(T) of a molecule or a capped cluster in a triple-zeta basis, with MP2 in a quadruple-zeta one, in PySCF, 3 runs (2 to 14 atoms): 12 to 110 s each on 8 vCPUs (AMD EPYC)."]}